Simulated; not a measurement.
{"material": "amorphous Si₀.₆Be₀.₄O₁.₆ on 4H-SiC", "family": "amorphous insulators on GaN and silicon carbide", "design": {"channel": "4H-SiC", "host": "Si", "guest": "Be", "share": 0.4, "nitrogen": 0}, "what": "one periodic stack of amorphous Si₀.₆Be₀.₄O₁.₆ and 4H-SiC(0001), with two interfaces", "formula": "Be18C120H24O84Si147", "method": "Quenched from the melt with the learned potential PET-MAD, and partly relaxed in r²SCAN with the channel's inner planes held. The barriers use this stack's line-up, HSE06 edges for the channel, and dielectric-dependent PBE0 edges for the vibrating glass. The channel is two mirrored halves, whose backs are capped with hydrogen and face each other across a gap.", "check_against_measurements": {"summary": "Barriers for holes were compared with 18 photoemission values from three groups, mostly of simple oxides on GaN. A change of insulator within one group's values was 0.63 eV off, against 1.03 eV for predicting no change, but among the metal oxides alone it was hardly better than predicting no change. Barriers for electrons failed the same check (1.6 eV off, no better than no change), and oxynitrides, the interface's own dipole and the other properties are unchecked.", "properties": {"barrier for holes": {"bar": "missed, with an error in a change of 0.63 eV, where 0.5 was allowed and predicting no change gives 1.03", "least_change_taken_as_resolved": "0.65 eV"}}, "failed": {"barrier for electrons": "an error in a change of 1.63 eV, against a bar of 0.50 and 1.60 for predicting no change"}}, "known_limit": "Against 12 measured cases on GaN and SiC, ten of this method's conduction edges were within about 0.8 eV, as often high as low. MgO's was about 3 eV too low, and that of an oxide of Al and Ti 1.5 eV too high. So a change in the barrier for electrons between insulators was no better than predicting none.", "caveats": ["By our own rule, a cell is partly crystallised if its cations' strongest Bragg peak is over half a perfect crystal's. Glassy ones have 0.15 to 0.4 of it, and some lie between.", "The hybrid's gaps of these glasses can miss those of real films by about 2 eV either way. Silica's is 9.9 eV against a measured 8.9 (Afanas'ev and Stesmans, 2000), and MgO's barriers on GaN are 2.3 eV for holes and 0.1 for electrons, against a measured 1.2 and 2.8 (Supardan and colleagues, 2019)."], "against_photoemission": "This very pair wasn't compared. In the check's SiO₂ on 4H-SiC, the insulator's conduction edge over the channel's valence edge is 0.13 eV above one group's measured value, and the barrier for holes is 0.88 eV above one group's measured value. This design may miss by another amount.", "quench_ps": 13.8, "partly_crystallised": false, "strongest_bragg_peak_of_the_cations": 0.203, "barriers_ev": {"electrons": 2.235, "holes": 3.899}, "r2scan_gap_at_one_k_point_ev": 2.254, "largest_force_left_ev_angstrom": 0.099, "structure_from_learned_potential": {"lattice_angstrom": [[9.228, 5.328, 0.0], [-9.228, 5.328, 0.0], [0.0, 0.0, 45.377]], "sites_fractional": [["Si", 0.0002, 0.4982, 0.6046], ["Si", 0.1689, 0.8382, 0.6041], ["Si", 0.9956, 0.9936, 0.6032], ["Si", 0.168, 0.3351, 0.6038], ["Si", 0.3373, 0.6732, 0.6075], ["Si", 0.3318, 0.1688, 0.601], ["Si", 0.5028, 0.5001, 0.6027], ["Si", 0.6646, 0.829, 0.6036], ["Si", 0.4975, 0.0035, 0.6037], ["Si", 0.667, 0.3311, 0.6045], ["Si", 0.8282, 0.6639, 0.6046], ["Si", 0.836, 0.156, 0.6074], ["C", 0.1686, 0.6681, 0.5921], ["C", 0.3322, 0.0013, 0.5881], ["C", 0.1627, 0.1661, 0.5898], ["C", 0.3352, 0.5044, 0.5916], ["C", 0.4989, 0.8355, 0.5911], ["C", 0.5009, 0.3331, 0.589], ["C", 0.6665, 0.6655, 0.5884], ["C", 0.8314, 0.9959, 0.5895], ["C", 0.6715, 0.1655, 0.5922], ["C", 0.8346, 0.4998, 0.5906], ["C", 0.9985, 0.8289, 0.5906], ["C", 0.9978, 0.3295, 0.5915], ["Si", 0.1675, 0.6671, 0.5493], ["Si", 0.3331, 0.9999, 0.5477], ["Si", 0.1655, 0.1666, 0.5482], ["Si", 0.3338, 0.5017, 0.5491], ["Si", 0.4992, 0.8332, 0.5491], ["Si", 0.5006, 0.3336, 0.548], ["Si", 0.667, 0.6666, 0.5479], ["Si", 0.8327, 0.9996, 0.5485], ["Si", 0.6683, 0.1665, 0.5494], ["Si", 0.8336, 0.5002, 0.5489], ["Si", 0.9993, 0.832, 0.5487], ["Si", 0.9986, 0.3319, 0.5492], ["C", 0.1667, 0.5, 0.5347], ["C", 0.3333, 0.8333, 0.5347], ["C", 0.1667, 1.0, 0.5347], ["C", 0.3333, 0.3333, 0.5347], ["C", 0.5, 0.6667, 0.5347], ["C", 0.5, 0.1667, 0.5347], ["C", 0.6667, 0.5, 0.5347], ["C", 0.8333, 0.8333, 0.5347], ["C", 0.6667, 1.0, 0.5347], ["C", 0.8333, 0.3333, 0.5347], ["C", 0.0, 0.6667, 0.5347], ["C", 0.0, 0.1667, 0.5347], ["Si", 0.1667, 0.5, 0.493], ["Si", 0.3333, 0.8333, 0.493], ["Si", 0.1667, 1.0, 0.493], ["Si", 0.3333, 0.3333, 0.493], ["Si", 0.5, 0.6667, 0.493], ["Si", 0.5, 0.1667, 0.493], ["Si", 0.6667, 0.5, 0.493], ["Si", 0.8333, 0.8333, 0.493], ["Si", 0.6667, 1.0, 0.493], ["Si", 0.8333, 0.3333, 0.493], ["Si", 0.0, 0.6667, 0.493], ["Si", 0.0, 0.1667, 0.493], ["C", 0.1667, 0.6667, 0.4791], ["C", 0.3333, 0.0, 0.4791], ["C", 0.1667, 0.1667, 0.4791], ["C", 0.3333, 0.5, 0.4791], ["C", 0.5, 0.8333, 0.4791], ["C", 0.5, 0.3333, 0.4791], ["C", 0.6667, 0.6667, 0.4791], ["C", 0.8333, 0.0, 0.4791], ["C", 0.6667, 0.1667, 0.4791], ["C", 0.8333, 0.5, 0.4791], ["C", 0.0, 0.8333, 0.4791], ["C", 0.0, 0.3333, 0.4791], ["Si", 0.1667, 0.6667, 0.4375], ["Si", 0.3333, 0.0, 0.4375], ["Si", 0.1667, 0.1667, 0.4375], ["Si", 0.3333, 0.5, 0.4375], ["Si", 0.5, 0.8333, 0.4375], ["Si", 0.5, 0.3333, 0.4375], ["Si", 0.6667, 0.6667, 0.4375], ["Si", 0.8333, 0.0, 0.4375], ["Si", 0.6667, 0.1667, 0.4375], ["Si", 0.8333, 0.5, 0.4375], ["Si", 0.0, 0.8333, 0.4375], ["Si", 0.0, 0.3333, 0.4375], ["C", 1.0, 0.5, 0.4237], ["C", 0.1667, 0.8333, 0.4237], ["C", 0.0, 0.0, 0.4237], ["C", 0.1667, 0.3333, 0.4237], ["C", 0.3333, 0.6667, 0.4237], ["C", 0.3333, 0.1667, 0.4237], ["C", 0.5, 0.5, 0.4237], ["C", 0.6667, 0.8333, 0.4237], ["C", 0.5, 1.0, 0.4237], ["C", 0.6667, 0.3333, 0.4237], ["C", 0.8333, 0.6667, 0.4237], ["C", 0.8333, 0.1667, 0.4237], ["Si", 1.0, 0.5, 0.382], ["Si", 0.1667, 0.8333, 0.382], ["Si", 0.0, 0.0, 0.382], ["Si", 0.1667, 0.3333, 0.382], ["Si", 0.3333, 0.6667, 0.382], ["Si", 0.3333, 0.1667, 0.382], ["Si", 0.5, 0.5, 0.382], ["Si", 0.6667, 0.8333, 0.382], ["Si", 0.5, 1.0, 0.382], ["Si", 0.6667, 0.3333, 0.382], ["Si", 0.8333, 0.6667, 0.382], ["Si", 0.8333, 0.1667, 0.382], ["C", 0.1667, 0.6667, 0.3681], ["C", 0.3333, 0.0, 0.3681], ["C", 0.1667, 0.1667, 0.3681], ["C", 0.3333, 0.5, 0.3681], ["C", 0.5, 0.8333, 0.3681], ["C", 0.5, 0.3333, 0.3681], ["C", 0.6667, 0.6667, 0.3681], ["C", 0.8333, 0.0, 0.3681], ["C", 0.6667, 0.1667, 0.3681], ["C", 0.8333, 0.5, 0.3681], ["C", 0.0, 0.8333, 0.3681], ["C", 0.0, 0.3333, 0.3681], ["H", 0.1667, 0.6667, 0.3445], ["H", 0.3333, 0.0, 0.3445], ["H", 0.1667, 0.1667, 0.3445], ["H", 0.3333, 0.5, 0.3445], ["H", 0.5, 0.8333, 0.3445], ["H", 0.5, 0.3333, 0.3445], ["H", 0.6667, 0.6667, 0.3445], ["H", 0.8333, 0.0, 0.3445], ["H", 0.6667, 0.1667, 0.3445], ["H", 0.8333, 0.5, 0.3445], ["H", 0.0, 0.8333, 0.3445], ["H", 0.0, 0.3333, 0.3445], ["Si", 0.9998, 0.5101, 0.9998], ["Si", 0.1677, 0.8352, 0.9991], ["Si", 0.0057, 0.0198, 0.9979], ["Si", 0.1625, 0.3437, 0.0014], ["Si", 0.3378, 0.6769, 0.0002], ["Si", 0.336, 0.1732, 0.0014], ["Si", 0.4913, 0.4995, 0.0006], ["Si", 0.6655, 0.8386, 0.0019], ["Si", 0.5012, 0.0063, 0.0012], ["Si", 0.6662, 0.3377, 0.0021], ["Si", 0.8273, 0.6718, 0.9986], ["Si", 0.8263, 0.1721, 0.9996], ["C", 0.1675, 0.6713, 0.0142], ["C", 0.3317, 0.0028, 0.0133], ["C", 0.1698, 0.1771, 0.0142], ["C", 0.3304, 0.5065, 0.0145], ["C", 0.5014, 0.8414, 0.0154], ["C", 0.5007, 0.3387, 0.015], ["C", 0.6615, 0.6681, 0.0136], ["C", 0.8351, 0.0079, 0.0129], ["C", 0.6647, 0.1709, 0.0156], ["C", 0.8326, 0.5078, 0.0135], ["C", 0.9998, 0.8424, 0.0106], ["C", 0.9932, 0.3384, 0.0136], ["Si", 0.1668, 0.6673, 0.0555], ["Si", 0.3329, 0.9999, 0.0554], ["Si", 0.167, 0.1682, 0.0556], ["Si", 0.3329, 0.5012, 0.0557], ["Si", 0.5, 0.8347, 0.0561], ["Si", 0.5002, 0.3343, 0.0561], ["Si", 0.6656, 0.6663, 0.0554], ["Si", 0.8342, 0.0018, 0.0552], ["Si", 0.6666, 0.167, 0.0563], ["Si", 0.8335, 0.5017, 0.0554], ["Si", 0.9999, 0.8352, 0.0543], ["Si", 0.9983, 0.3342, 0.0554], ["C", 0.1667, 0.5, 0.0692], ["C", 0.3333, 0.8333, 0.0692], ["C", 0.1667, 1.0, 0.0692], ["C", 0.3333, 0.3333, 0.0692], ["C", 0.5, 0.6667, 0.0692], ["C", 0.5, 0.1667, 0.0692], ["C", 0.6667, 0.5, 0.0692], ["C", 0.8333, 0.8333, 0.0692], ["C", 0.6667, 1.0, 0.0692], ["C", 0.8333, 0.3333, 0.0692], ["C", 0.0, 0.6667, 0.0692], ["C", 0.0, 0.1667, 0.0692], ["Si", 0.1667, 0.5, 0.111], ["Si", 0.3333, 0.8333, 0.111], ["Si", 0.1667, 1.0, 0.111], ["Si", 0.3333, 0.3333, 0.111], ["Si", 0.5, 0.6667, 0.111], ["Si", 0.5, 0.1667, 0.111], ["Si", 0.6667, 0.5, 0.111], ["Si", 0.8333, 0.8333, 0.111], ["Si", 0.6667, 1.0, 0.111], ["Si", 0.8333, 0.3333, 0.111], ["Si", 0.0, 0.6667, 0.111], ["Si", 0.0, 0.1667, 0.111], ["C", 0.1667, 0.6667, 0.1249], ["C", 0.3333, 0.0, 0.1249], ["C", 0.1667, 0.1667, 0.1249], ["C", 0.3333, 0.5, 0.1249], ["C", 0.5, 0.8333, 0.1249], ["C", 0.5, 0.3333, 0.1249], ["C", 0.6667, 0.6667, 0.1249], ["C", 0.8333, 0.0, 0.1249], ["C", 0.6667, 0.1667, 0.1249], ["C", 0.8333, 0.5, 0.1249], ["C", 0.0, 0.8333, 0.1249], ["C", 0.0, 0.3333, 0.1249], ["Si", 0.1667, 0.6667, 0.1665], ["Si", 0.3333, 0.0, 0.1665], ["Si", 0.1667, 0.1667, 0.1665], ["Si", 0.3333, 0.5, 0.1665], ["Si", 0.5, 0.8333, 0.1665], ["Si", 0.5, 0.3333, 0.1665], ["Si", 0.6667, 0.6667, 0.1665], ["Si", 0.8333, 0.0, 0.1665], ["Si", 0.6667, 0.1667, 0.1665], ["Si", 0.8333, 0.5, 0.1665], ["Si", 0.0, 0.8333, 0.1665], ["Si", 0.0, 0.3333, 0.1665], ["C", 1.0, 0.5, 0.1802], ["C", 0.1667, 0.8333, 0.1802], ["C", 0.0, 0.0, 0.1802], ["C", 0.1667, 0.3333, 0.1802], ["C", 0.3333, 0.6667, 0.1802], ["C", 0.3333, 0.1667, 0.1802], ["C", 0.5, 0.5, 0.1802], ["C", 0.6667, 0.8333, 0.1802], ["C", 0.5, 1.0, 0.1802], ["C", 0.6667, 0.3333, 0.1802], ["C", 0.8333, 0.6667, 0.1802], ["C", 0.8333, 0.1667, 0.1802], ["Si", 1.0, 0.5, 0.222], ["Si", 0.1667, 0.8333, 0.222], ["Si", 0.0, 0.0, 0.222], ["Si", 0.1667, 0.3333, 0.222], ["Si", 0.3333, 0.6667, 0.222], ["Si", 0.3333, 0.1667, 0.222], ["Si", 0.5, 0.5, 0.222], ["Si", 0.6667, 0.8333, 0.222], ["Si", 0.5, 1.0, 0.222], ["Si", 0.6667, 0.3333, 0.222], ["Si", 0.8333, 0.6667, 0.222], ["Si", 0.8333, 0.1667, 0.222], ["C", 0.1667, 0.6667, 0.2358], ["C", 0.3333, 0.0, 0.2358], ["C", 0.1667, 0.1667, 0.2358], ["C", 0.3333, 0.5, 0.2358], ["C", 0.5, 0.8333, 0.2358], ["C", 0.5, 0.3333, 0.2358], ["C", 0.6667, 0.6667, 0.2358], ["C", 0.8333, 0.0, 0.2358], ["C", 0.6667, 0.1667, 0.2358], ["C", 0.8333, 0.5, 0.2358], ["C", 0.0, 0.8333, 0.2358], ["C", 0.0, 0.3333, 0.2358], ["H", 0.1667, 0.6667, 0.2594], ["H", 0.3333, 0.0, 0.2594], ["H", 0.1667, 0.1667, 0.2594], ["H", 0.3333, 0.5, 0.2594], ["H", 0.5, 0.8333, 0.2594], ["H", 0.5, 0.3333, 0.2594], ["H", 0.6667, 0.6667, 0.2594], ["H", 0.8333, 0.0, 0.2594], ["H", 0.6667, 0.1667, 0.2594], ["H", 0.8333, 0.5, 0.2594], ["H", 0.0, 0.8333, 0.2594], ["H", 0.0, 0.3333, 0.2594], ["Be", 0.5036, 0.8079, 0.9505], ["Be", 0.3928, 0.9247, 0.7589], ["O", 0.2746, 0.3937, 0.7795], ["O", 0.5288, 0.5077, 0.6387], ["O", 0.8575, 0.8827, 0.9267], ["O", 0.0543, 0.1463, 0.6812], ["O", 0.4625, 0.291, 0.7726], ["O", 0.4857, 0.4871, 0.7337], ["O", 0.988, 0.7113, 0.9215], ["O", 0.1188, 0.6527, 0.8633], ["Si", 0.5696, 0.292, 0.8971], ["Si", 0.6542, 0.1761, 0.95], ["O", 0.2792, 0.2912, 0.8352], ["Si", 0.0901, 0.2192, 0.9418], ["O", 0.7616, 0.012, 0.7596], ["O", 0.1633, 0.6655, 0.6846], ["Si", 0.2053, 0.6053, 0.8853], ["O", 0.3621, 0.701, 0.9653], ["O", 0.6639, 0.3464, 0.6398], ["O", 0.6305, 0.1951, 0.9149], ["O", 0.3166, 0.9906, 0.7823], ["Be", 0.9602, 0.3746, 0.8288], ["O", 0.9272, 0.0978, 0.8648], ["O", 0.745, 0.0776, 0.815], ["O", 0.6739, 0.3956, 0.7264], ["O", 0.2701, 0.7951, 0.7412], ["O", 0.4451, 0.6892, 0.8251], ["Si", 0.3317, 0.0257, 0.6513], ["O", 0.64, 0.1724, 0.6949], ["O", 0.6587, 0.8103, 0.6387], ["O", 0.9948, 0.6493, 0.7624], ["Be", 0.9324, 0.7674, 0.7467], ["O", 0.0968, 0.1247, 0.7914], ["O", 0.2599, 0.1784, 0.7437], ["Si", 0.3769, 0.2162, 0.8439], ["O", 0.7259, 0.6346, 0.9052], ["O", 0.6624, 0.3166, 0.9663], ["Be", 0.2119, 0.4926, 0.7739], ["O", 0.613, 0.6296, 0.6869], ["O", 0.9786, 0.9722, 0.6385], ["O", 0.9554, 0.5134, 0.8185], ["O", 0.3242, 0.161, 0.637], ["Si", 0.5766, 0.3965, 0.7965], ["O", 0.4234, 0.205, 0.8777], ["O", 0.817, 0.9117, 0.6884], ["O", 0.8787, 0.4561, 0.6903], ["O", 0.0247, 0.0744, 0.9629], ["Si", 0.3939, 0.3247, 0.9444], ["O", 0.447, 0.8881, 0.6913], ["O", 0.6284, 0.631, 0.8528], ["Be", 0.0315, 0.3481, 0.7269], ["O", 0.6526, 0.839, 0.9665], ["O", 0.4731, 0.0175, 0.6389], ["O", 0.3262, 0.3753, 0.6875], ["Si", 0.9072, 0.0282, 0.6634], ["O", 0.6237, 0.9527, 0.8637], ["O", 0.1339, 0.4277, 0.8791], ["Si", 0.73, 0.5866, 0.8719], ["O", 0.4582, 0.0639, 0.7382], ["Si", 0.1775, 0.2822, 0.8069], ["Be", 0.3735, 0.1305, 0.758], ["Be", 0.8954, 0.5376, 0.7868], ["O", 0.4574, 0.4691, 0.9652], ["O", 0.0689, 0.3387, 0.8167], ["Be", 0.7542, 0.7656, 0.7037], ["O", 0.0092, 0.494, 0.6404], ["O", 0.1738, 0.8178, 0.9632], ["O", 0.8847, 0.6671, 0.8555], ["Be", 0.7237, 0.8849, 0.935], ["Si", 0.675, 0.9469, 0.7887], ["O", 0.5305, 0.3022, 0.8269], ["Si", 0.5855, 0.6687, 0.8206], ["Si", 0.7761, 0.0818, 0.8498], ["O", 0.2731, 0.0488, 0.8366], ["O", 0.3505, 0.1847, 0.9657], ["O", 0.3465, 0.6891, 0.6442], ["O", 0.1755, 0.3457, 0.6395], ["O", 0.3787, 0.7238, 0.8787], ["O", 0.5511, 0.5344, 0.7999], ["Si", 0.0917, 0.098, 0.7548], ["Be", 0.429, 0.7956, 0.8468], ["O", 0.7987, 0.1719, 0.9629], ["O", 0.5208, 0.0234, 0.9644], ["Si", 0.7551, 0.3246, 0.7107], ["Be", 0.6451, 0.6728, 0.652], ["Si", 0.0321, 0.5071, 0.6753], ["O", 0.0131, 0.9285, 0.7498], ["O", 0.808, 0.6643, 0.963], ["Be", 0.6634, 0.4827, 0.6461], ["O", 0.192, 0.8721, 0.6401], ["O", 0.005, 0.5344, 0.9639], ["Be", 0.5359, 0.8514, 0.89], ["O", 0.7384, 0.4593, 0.7869], ["O", 0.8569, 0.2794, 0.7308], ["Si", 0.4766, 0.0458, 0.703], ["O", 0.1795, 0.6322, 0.919], ["O", 0.7854, 0.6906, 0.7304], ["O", 0.3548, 0.8557, 0.8271], ["O", 0.8499, 0.1258, 0.6434], ["Si", 0.1662, 0.3112, 0.6739], ["O", 0.2448, 0.2683, 0.9256], ["O", 0.0924, 0.7966, 0.8172], ["O", 0.3769, 0.6295, 0.701], ["Si", 0.151, 0.6552, 0.7565], ["Si", 0.0138, 0.6601, 0.839], ["Si", 0.9934, 0.2614, 0.8807], ["Be", 0.8585, 0.1424, 0.7429], ["Si", 0.3375, 0.7264, 0.6794], ["O", 0.9846, 0.2209, 0.9156], ["Si", 0.4494, 0.5292, 0.7014], ["O", 0.8625, 0.2719, 0.859], ["O", 0.0249, 0.1977, 0.7406], ["O", 0.1201, 0.4909, 0.7464], ["Si", 0.2606, 0.9269, 0.8146], ["Si", 0.849, 0.73, 0.9293], ["O", 0.7923, 0.6435, 0.6407], ["Be", 0.6612, 0.5272, 0.7316], ["O", 0.5021, 0.8809, 0.7808], ["O", 0.6891, 0.4178, 0.8762], ["O", 0.5244, 0.3645, 0.9227], ["O", 0.0831, 0.3932, 0.6902], ["Be", 0.3812, 0.758, 0.8013], ["O", 0.5829, 0.8678, 0.9207], ["O", 0.2333, 0.6381, 0.7871], ["O", 0.3496, 0.0593, 0.6859], ["Be", 0.3704, 0.3466, 0.7546], ["O", 0.6998, 0.8212, 0.8048], ["O", 0.1422, 0.3497, 0.9658], ["Si", 0.0899, 0.6743, 0.9419]]}, "structure_after_r2scan": {"lattice_angstrom": [[9.228, 5.328, 0.0], [-9.228, 5.328, 0.0], [0.0, 0.0, 45.377]], "sites_fractional": [["Si", 0.001, 0.4944, 0.6046], ["Si", 0.1687, 0.834, 0.6037], ["Si", 0.9958, 0.9898, 0.6024], ["Si", 0.1687, 0.3312, 0.6033], ["Si", 0.337, 0.668, 0.6066], ["Si", 0.3319, 0.1649, 0.6014], ["Si", 0.5023, 0.497, 0.6023], ["Si", 0.665, 0.8264, 0.6034], ["Si", 0.498, 0.9996, 0.6033], ["Si", 0.6671, 0.3281, 0.6046], ["Si", 0.829, 0.661, 0.6041], ["Si", 0.8369, 0.1524, 0.6072], ["C", 0.1683, 0.6644, 0.592], ["C", 0.3327, 0.9983, 0.5881], ["C", 0.1634, 0.1627, 0.5898], ["C", 0.3349, 0.5005, 0.591], ["C", 0.4993, 0.8323, 0.5909], ["C", 0.5003, 0.3295, 0.5892], ["C", 0.6666, 0.6631, 0.5882], ["C", 0.8316, 0.9929, 0.5893], ["C", 0.6718, 0.1627, 0.5923], ["C", 0.8354, 0.4966, 0.5907], ["C", 0.9992, 0.8258, 0.5901], ["C", 0.9986, 0.3264, 0.5915], ["Si", 0.1673, 0.6665, 0.5493], ["Si", 0.3331, 0.9995, 0.5477], ["Si", 0.1657, 0.166, 0.5482], ["Si", 0.3339, 0.501, 0.5488], ["Si", 0.4994, 0.8328, 0.5489], ["Si", 0.5004, 0.3328, 0.5481], ["Si", 0.667, 0.6663, 0.5478], ["Si", 0.8326, 0.9991, 0.5484], ["Si", 0.6685, 0.1661, 0.5494], ["Si", 0.8338, 0.4997, 0.5489], ["Si", 0.9994, 0.8313, 0.5485], ["Si", 0.9987, 0.3312, 0.5492], ["C", 0.1667, 0.5, 0.5347], ["C", 0.3333, 0.8333, 0.5347], ["C", 0.1667, 1.0, 0.5347], ["C", 0.3333, 0.3333, 0.5347], ["C", 0.5, 0.6667, 0.5347], ["C", 0.5, 0.1667, 0.5347], ["C", 0.6667, 0.5, 0.5347], ["C", 0.8333, 0.8333, 0.5347], ["C", 0.6667, 1.0, 0.5347], ["C", 0.8333, 0.3333, 0.5347], ["C", 0.0, 0.6667, 0.5347], ["C", 0.0, 0.1667, 0.5347], ["Si", 0.1667, 0.5, 0.493], ["Si", 0.3333, 0.8333, 0.493], ["Si", 0.1667, 1.0, 0.493], ["Si", 0.3333, 0.3333, 0.493], ["Si", 0.5, 0.6667, 0.493], ["Si", 0.5, 0.1667, 0.493], ["Si", 0.6667, 0.5, 0.493], ["Si", 0.8333, 0.8333, 0.493], ["Si", 0.6667, 1.0, 0.493], ["Si", 0.8333, 0.3333, 0.493], ["Si", 0.0, 0.6667, 0.493], ["Si", 0.0, 0.1667, 0.493], ["C", 0.1667, 0.6667, 0.4791], ["C", 0.3333, 0.0, 0.4791], ["C", 0.1667, 0.1667, 0.4791], ["C", 0.3333, 0.5, 0.4791], ["C", 0.5, 0.8333, 0.4791], ["C", 0.5, 0.3333, 0.4791], ["C", 0.6667, 0.6667, 0.4791], ["C", 0.8333, 0.0, 0.4791], ["C", 0.6667, 0.1667, 0.4791], ["C", 0.8333, 0.5, 0.4791], ["C", 0.0, 0.8333, 0.4791], ["C", 0.0, 0.3333, 0.4791], ["Si", 0.1667, 0.6667, 0.4375], ["Si", 0.3333, 0.0, 0.4375], ["Si", 0.1667, 0.1667, 0.4375], ["Si", 0.3333, 0.5, 0.4375], ["Si", 0.5, 0.8333, 0.4375], ["Si", 0.5, 0.3333, 0.4375], ["Si", 0.6667, 0.6667, 0.4375], ["Si", 0.8333, 0.0, 0.4375], ["Si", 0.6667, 0.1667, 0.4375], ["Si", 0.8333, 0.5, 0.4375], ["Si", 0.0, 0.8333, 0.4375], ["Si", 0.0, 0.3333, 0.4375], ["C", 1.0, 0.5, 0.4237], ["C", 0.1667, 0.8333, 0.4237], ["C", 0.0, 0.0, 0.4237], ["C", 0.1667, 0.3333, 0.4237], ["C", 0.3333, 0.6667, 0.4237], ["C", 0.3333, 0.1667, 0.4237], ["C", 0.5, 0.5, 0.4237], ["C", 0.6667, 0.8333, 0.4237], ["C", 0.5, 1.0, 0.4237], ["C", 0.6667, 0.3333, 0.4237], ["C", 0.8333, 0.6667, 0.4237], ["C", 0.8333, 0.1667, 0.4237], ["Si", 1.0, 0.5, 0.382], ["Si", 0.1667, 0.8333, 0.382], ["Si", 0.0, 0.0, 0.382], ["Si", 0.1667, 0.3333, 0.382], ["Si", 0.3333, 0.6667, 0.382], ["Si", 0.3333, 0.1667, 0.382], ["Si", 0.5, 0.5, 0.382], ["Si", 0.6667, 0.8333, 0.382], ["Si", 0.5, 1.0, 0.382], ["Si", 0.6667, 0.3333, 0.382], ["Si", 0.8333, 0.6667, 0.382], ["Si", 0.8333, 0.1667, 0.382], ["C", 0.1667, 0.6667, 0.3681], ["C", 0.3333, 0.0, 0.3681], ["C", 0.1667, 0.1667, 0.3681], ["C", 0.3333, 0.5, 0.3681], ["C", 0.5, 0.8333, 0.3681], ["C", 0.5, 0.3333, 0.3681], ["C", 0.6667, 0.6667, 0.3681], ["C", 0.8333, 0.0, 0.3681], ["C", 0.6667, 0.1667, 0.3681], ["C", 0.8333, 0.5, 0.3681], ["C", 0.0, 0.8333, 0.3681], ["C", 0.0, 0.3333, 0.3681], ["H", 0.1667, 0.6667, 0.3445], ["H", 0.3333, 0.0, 0.3445], ["H", 0.1667, 0.1667, 0.3445], ["H", 0.3333, 0.5, 0.3445], ["H", 0.5, 0.8333, 0.3445], ["H", 0.5, 0.3333, 0.3445], ["H", 0.6667, 0.6667, 0.3445], ["H", 0.8333, 0.0, 0.3445], ["H", 0.6667, 0.1667, 0.3445], ["H", 0.8333, 0.5, 0.3445], ["H", 0.0, 0.8333, 0.3445], ["H", 0.0, 0.3333, 0.3445], ["Si", 0.0012, 0.5073, 0.9997], ["Si", 0.169, 0.8323, 0.9989], ["Si", 0.0058, 0.0142, 0.998], ["Si", 0.1624, 0.339, 0.0011], ["Si", 0.3381, 0.673, 0.0001], ["Si", 0.3364, 0.1699, 0.0014], ["Si", 0.4919, 0.4957, 1.0], ["Si", 0.6663, 0.8357, 0.0015], ["Si", 0.5016, 0.0032, 0.0013], ["Si", 0.6668, 0.3348, 0.0018], ["Si", 0.8288, 0.6685, 0.9983], ["Si", 0.828, 0.1694, 0.9999], ["C", 0.1684, 0.6688, 0.0142], ["C", 0.3322, 0.0002, 0.0132], ["C", 0.1698, 0.1733, 0.014], ["C", 0.331, 0.5029, 0.014], ["C", 0.502, 0.8383, 0.0151], ["C", 0.5013, 0.336, 0.0148], ["C", 0.6625, 0.6653, 0.0131], ["C", 0.8357, 0.0048, 0.0128], ["C", 0.6657, 0.1686, 0.0156], ["C", 0.8334, 0.5049, 0.0132], ["C", 0.0007, 0.839, 0.0105], ["C", 0.9947, 0.3364, 0.0135], ["Si", 0.1671, 0.6668, 0.0554], ["Si", 0.3329, 0.9994, 0.0554], ["Si", 0.1671, 0.1677, 0.0555], ["Si", 0.3328, 0.5005, 0.0555], ["Si", 0.5001, 0.8342, 0.056], ["Si", 0.5003, 0.334, 0.0559], ["Si", 0.6655, 0.6655, 0.0552], ["Si", 0.8341, 0.0012, 0.0551], ["Si", 0.6666, 0.1666, 0.0563], ["Si", 0.8334, 0.5011, 0.0552], ["Si", 0.0001, 0.8346, 0.0542], ["Si", 0.9985, 0.3339, 0.0554], ["C", 0.1667, 0.5, 0.0692], ["C", 0.3333, 0.8333, 0.0692], ["C", 0.1667, 1.0, 0.0692], ["C", 0.3333, 0.3333, 0.0692], ["C", 0.5, 0.6667, 0.0692], ["C", 0.5, 0.1667, 0.0692], ["C", 0.6667, 0.5, 0.0692], ["C", 0.8333, 0.8333, 0.0692], ["C", 0.6667, 1.0, 0.0692], ["C", 0.8333, 0.3333, 0.0692], ["C", 0.0, 0.6667, 0.0692], ["C", 0.0, 0.1667, 0.0692], ["Si", 0.1667, 0.5, 0.111], ["Si", 0.3333, 0.8333, 0.111], ["Si", 0.1667, 1.0, 0.111], ["Si", 0.3333, 0.3333, 0.111], ["Si", 0.5, 0.6667, 0.111], ["Si", 0.5, 0.1667, 0.111], ["Si", 0.6667, 0.5, 0.111], ["Si", 0.8333, 0.8333, 0.111], ["Si", 0.6667, 1.0, 0.111], ["Si", 0.8333, 0.3333, 0.111], ["Si", 0.0, 0.6667, 0.111], ["Si", 0.0, 0.1667, 0.111], ["C", 0.1667, 0.6667, 0.1249], ["C", 0.3333, 0.0, 0.1249], ["C", 0.1667, 0.1667, 0.1249], ["C", 0.3333, 0.5, 0.1249], ["C", 0.5, 0.8333, 0.1249], ["C", 0.5, 0.3333, 0.1249], ["C", 0.6667, 0.6667, 0.1249], ["C", 0.8333, 0.0, 0.1249], ["C", 0.6667, 0.1667, 0.1249], ["C", 0.8333, 0.5, 0.1249], ["C", 0.0, 0.8333, 0.1249], ["C", 0.0, 0.3333, 0.1249], ["Si", 0.1667, 0.6667, 0.1665], ["Si", 0.3333, 0.0, 0.1665], ["Si", 0.1667, 0.1667, 0.1665], ["Si", 0.3333, 0.5, 0.1665], ["Si", 0.5, 0.8333, 0.1665], ["Si", 0.5, 0.3333, 0.1665], ["Si", 0.6667, 0.6667, 0.1665], ["Si", 0.8333, 0.0, 0.1665], ["Si", 0.6667, 0.1667, 0.1665], ["Si", 0.8333, 0.5, 0.1665], ["Si", 0.0, 0.8333, 0.1665], ["Si", 0.0, 0.3333, 0.1665], ["C", 1.0, 0.5, 0.1802], ["C", 0.1667, 0.8333, 0.1802], ["C", 0.0, 0.0, 0.1802], ["C", 0.1667, 0.3333, 0.1802], ["C", 0.3333, 0.6667, 0.1802], ["C", 0.3333, 0.1667, 0.1802], ["C", 0.5, 0.5, 0.1802], ["C", 0.6667, 0.8333, 0.1802], ["C", 0.5, 1.0, 0.1802], ["C", 0.6667, 0.3333, 0.1802], ["C", 0.8333, 0.6667, 0.1802], ["C", 0.8333, 0.1667, 0.1802], ["Si", 1.0, 0.5, 0.222], ["Si", 0.1667, 0.8333, 0.222], ["Si", 0.0, 0.0, 0.222], ["Si", 0.1667, 0.3333, 0.222], ["Si", 0.3333, 0.6667, 0.222], ["Si", 0.3333, 0.1667, 0.222], ["Si", 0.5, 0.5, 0.222], ["Si", 0.6667, 0.8333, 0.222], ["Si", 0.5, 1.0, 0.222], ["Si", 0.6667, 0.3333, 0.222], ["Si", 0.8333, 0.6667, 0.222], ["Si", 0.8333, 0.1667, 0.222], ["C", 0.1667, 0.6667, 0.2358], ["C", 0.3333, 0.0, 0.2358], ["C", 0.1667, 0.1667, 0.2358], ["C", 0.3333, 0.5, 0.2358], ["C", 0.5, 0.8333, 0.2358], ["C", 0.5, 0.3333, 0.2358], ["C", 0.6667, 0.6667, 0.2358], ["C", 0.8333, 0.0, 0.2358], ["C", 0.6667, 0.1667, 0.2358], ["C", 0.8333, 0.5, 0.2358], ["C", 0.0, 0.8333, 0.2358], ["C", 0.0, 0.3333, 0.2358], ["H", 0.1667, 0.6667, 0.2594], ["H", 0.3333, 0.0, 0.2594], ["H", 0.1667, 0.1667, 0.2594], ["H", 0.3333, 0.5, 0.2594], ["H", 0.5, 0.8333, 0.2594], ["H", 0.5, 0.3333, 0.2594], ["H", 0.6667, 0.6667, 0.2594], ["H", 0.8333, 0.0, 0.2594], ["H", 0.6667, 0.1667, 0.2594], ["H", 0.8333, 0.5, 0.2594], ["H", 0.0, 0.8333, 0.2594], ["H", 0.0, 0.3333, 0.2594], ["Be", 0.5027, 0.7954, 0.95], ["Be", 0.402, 0.8971, 0.7575], ["O", 0.2886, 0.368, 0.7778], ["O", 0.5292, 0.5055, 0.6382], ["O", 0.8528, 0.8681, 0.9246], ["O", 0.0585, 0.1321, 0.6799], ["O", 0.4722, 0.2637, 0.7716], ["O", 0.4953, 0.465, 0.7321], ["O", 0.9977, 0.7087, 0.9212], ["O", 0.1271, 0.6285, 0.8624], ["Si", 0.5699, 0.2742, 0.8972], ["Si", 0.6567, 0.1705, 0.9507], ["O", 0.2855, 0.2595, 0.8337], ["Si", 0.0905, 0.2069, 0.9418], ["O", 0.7733, 0.9796, 0.7584], ["O", 0.1681, 0.6485, 0.6848], ["Si", 0.2124, 0.5871, 0.8861], ["O", 0.3612, 0.6934, 0.9649], ["O", 0.6636, 0.3436, 0.6399], ["O", 0.6333, 0.183, 0.9154], ["O", 0.3268, 0.9621, 0.7814], ["Be", 0.9788, 0.3539, 0.8265], ["O", 0.9599, 0.0901, 0.8627], ["O", 0.7665, 0.0517, 0.8138], ["O", 0.6824, 0.372, 0.7269], ["O", 0.281, 0.7634, 0.7406], ["O", 0.4461, 0.6479, 0.8227], ["Si", 0.331, 0.0158, 0.6511], ["O", 0.6433, 0.1543, 0.693], ["O", 0.6616, 0.8078, 0.6386], ["O", 0.0036, 0.6226, 0.7611], ["Be", 0.9435, 0.7405, 0.7447], ["O", 0.1058, 0.0959, 0.7895], ["O", 0.2711, 0.153, 0.7422], ["Si", 0.3841, 0.1858, 0.8432], ["O", 0.7377, 0.6167, 0.9042], ["O", 0.6633, 0.3122, 0.9659], ["Be", 0.1952, 0.4467, 0.7783], ["O", 0.6212, 0.6153, 0.6861], ["O", 0.9763, 0.9613, 0.6376], ["O", 0.9701, 0.49, 0.817], ["O", 0.3238, 0.1524, 0.6375], ["Si", 0.5889, 0.3631, 0.7957], ["O", 0.4263, 0.1816, 0.8774], ["O", 0.8216, 0.8983, 0.6883], ["O", 0.8849, 0.435, 0.6909], ["O", 0.0237, 0.0608, 0.9624], ["Si", 0.3953, 0.3168, 0.944], ["O", 0.4528, 0.8701, 0.6898], ["O", 0.6341, 0.6051, 0.8522], ["Be", 0.0356, 0.3206, 0.7262], ["O", 0.6538, 0.8348, 0.966], ["O", 0.4727, 0.0099, 0.6387], ["O", 0.3324, 0.357, 0.6866], ["Si", 0.9069, 0.0163, 0.6627], ["O", 0.659, 0.9461, 0.8654], ["O", 0.1503, 0.4118, 0.8792], ["Si", 0.7379, 0.5641, 0.8713], ["O", 0.466, 0.0374, 0.7371], ["Si", 0.1923, 0.2536, 0.8045], ["Be", 0.383, 0.1042, 0.7569], ["Be", 0.9056, 0.5082, 0.7852], ["O", 0.4598, 0.4628, 0.9643], ["O", 0.0907, 0.3285, 0.8102], ["Be", 0.7635, 0.7494, 0.7029], ["O", 0.0108, 0.4851, 0.6405], ["O", 0.1792, 0.8141, 0.963], ["O", 0.8894, 0.6378, 0.8536], ["Be", 0.7201, 0.8701, 0.9342], ["Si", 0.6881, 0.9197, 0.7879], ["O", 0.537, 0.2684, 0.826], ["Si", 0.5934, 0.6369, 0.8195], ["Si", 0.8013, 0.0636, 0.8486], ["O", 0.2853, 0.0176, 0.8361], ["O", 0.3515, 0.1784, 0.9655], ["O", 0.3468, 0.6764, 0.6433], ["O", 0.1804, 0.339, 0.6391], ["O", 0.3857, 0.698, 0.8775], ["O", 0.5726, 0.5068, 0.7989], ["Si", 0.1023, 0.071, 0.7527], ["Be", 0.4014, 0.7295, 0.8443], ["O", 0.8021, 0.1691, 0.9631], ["O", 0.5222, 0.019, 0.9645], ["Si", 0.761, 0.3002, 0.7103], ["Be", 0.6508, 0.6699, 0.6511], ["Si", 0.0374, 0.4906, 0.6751], ["O", 0.0265, 0.9018, 0.7475], ["O", 0.8129, 0.6603, 0.9625], ["Be", 0.6625, 0.4793, 0.6463], ["O", 0.1908, 0.8641, 0.6398], ["O", 0.0091, 0.53, 0.9636], ["Be", 0.5489, 0.8381, 0.8878], ["O", 0.7494, 0.415, 0.7866], ["O", 0.8593, 0.2445, 0.7287], ["Si", 0.4815, 0.0265, 0.7015], ["O", 0.1841, 0.6239, 0.9186], ["O", 0.7961, 0.6681, 0.7286], ["O", 0.3614, 0.8206, 0.8254], ["O", 0.8528, 0.119, 0.6434], ["Si", 0.1725, 0.2967, 0.6729], ["O", 0.2452, 0.2594, 0.9253], ["O", 0.1003, 0.7703, 0.8162], ["O", 0.3832, 0.6105, 0.6993], ["Si", 0.1599, 0.6243, 0.756], ["Si", 0.0217, 0.634, 0.8379], ["Si", 0.0096, 0.2461, 0.8802], ["Be", 0.8656, 0.1091, 0.7407], ["Si", 0.3414, 0.7084, 0.6785], ["O", 0.9855, 0.2047, 0.9149], ["Si", 0.457, 0.5112, 0.7003], ["O", 0.8853, 0.256, 0.8564], ["O", 0.033, 0.1691, 0.7391], ["O", 0.1166, 0.4547, 0.7478], ["Si", 0.2698, 0.8966, 0.8136], ["Si", 0.8544, 0.7208, 0.9286], ["O", 0.7919, 0.6397, 0.6402], ["Be", 0.67, 0.5053, 0.7298], ["O", 0.5153, 0.8554, 0.7798], ["O", 0.6918, 0.3947, 0.8758], ["O", 0.5208, 0.3511, 0.9211], ["O", 0.0906, 0.3777, 0.69], ["Be", 0.3927, 0.7288, 0.7985], ["O", 0.577, 0.8465, 0.9196], ["O", 0.2404, 0.6099, 0.7867], ["O", 0.3521, 0.0417, 0.6861], ["Be", 0.382, 0.3237, 0.7534], ["O", 0.7054, 0.7902, 0.8041], ["O", 0.1392, 0.3379, 0.9653], ["Si", 0.0974, 0.67, 0.942]]}, "definitions": "The barrier for holes is the channel's valence edge less the insulator's, and that for electrons is the insulator's conduction edge less the channel's. By our own rule, the glass's valence edge passes over one filled level for every 20 anions, which in oxides usually puts it 0.2 to 0.7 eV under the highest, and with nitrogen can put it further. Its conduction edge passes over up to as many empty levels that are spread over fewer than ten atoms.", "run_times": ["r²SCAN and HSE06 on the channel's crystal (8 atoms): 8 s on 16 vCPUs (Intel Xeon).", "melt, quench and vibrations of the glass with PET-MAD, 6 runs (125 atoms): 1,884 to 1,982 s each on 4 vCPUs (AMD EPYC).", "r²SCAN relaxation of the glass in the DFT code, 6 runs (125 atoms): 118 to 364 s each on 16 vCPUs (AMD EPYC).", "levels of the glass in the DFT code, once with HSE06 and twice with dielectric-dependent PBE0, 6 runs (125 atoms): 246 to 397 s each on 16 vCPUs (AMD EPYC, Intel Xeon).", "melt and quench of the insulator on the channel with PET-MAD, 10 runs (297 atoms): 698 to 1,826 s each on 16 vCPUs (AMD EPYC, Intel Xeon).", "r²SCAN relaxation of the stack in the DFT code, 10 runs (393 atoms): 160 to 346 s each on 16 vCPUs (AMD EPYC, Intel Xeon)."]}